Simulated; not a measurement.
{"formula": "NaAg2CuF6", "space_group": "P2_1/c", "property": "relaxed structure and formation energy", "method": {"name": "r²SCAN+U (U = 3 eV on Cu)", "program": "dft", "known_error": "On oxides, oxysalts and halides of mono- and divalent Cu in our tests, each left out of the fit of its elements' energies, it missed measured formation enthalpies by 0.02 eV per atom on average. Its competing phases and elements may have used any of our builds. Put on one zero, their energies agreed within 0.13 meV per atom in nine of ten, but about one magnetic run in fifty ended in another state."}, "notes": ["DFT took every step of the relaxation. No distortion of lower symmetry was looked for, except any that an order of spins or orbitals brings, so the crystal may be unstable against one.", "The hull is built from a list of measured and predicted phases of these elements, in the same method. Most of those were relaxed by a learned potential and then loosely by DFT, which in a few left the potential's cell as it was.", "The energies of the metals with a U, and of O₂, F₂ and Cl₂, each have a shift that is fitted to measured formation enthalpies.", "A label such as F1 counts that element's sites, in the structure's order.", "The formation energy is relative to bcc Na, fcc Ag, Cu's fitted energy and F₂'s fitted energy.", "Our list of phases has no other structure of this formula, so none was compared.", "In our tests on five chlorides and bromides, the gap in r²SCAN with a U was up to 1.5 eV too narrow. We have tested no fluoride, whose gap may be several eV too narrow.", "r²SCAN+U can choose the wrong magnetic order, or give one to a crystal that really has none.", "Where Cu is beyond divalent, the gap and the moments can be false: r²SCAN with a U gave both to LaCuO₃, whose films are paramagnetic metals (Wang et al., arXiv:2504.07369, 2025)."], "structure": {"cell": {"a": 5.608, "b": 5.73, "c": 9.699, "beta": 124.86}, "sites": [["Na", "2a", 0, 0, 0], ["Ag", "4e", 0.2335, 0.0465, 0.748], ["Cu", "2d", 0.5, 0, 0.5], ["F", "4e", 0.1809, 0.1812, 0.4572], ["F", "4e", 0.2663, 0.7246, 0.4399], ["F", "4e", 0.3703, 0.0407, 0.2724]], "relaxed_in": "r²SCAN+U (U = 3 eV on Cu)", "before_relaxation": {"source": "a calculated one from the Alexandria database", "space_group": "P2_1/c", "cell": {"a": 5.692, "b": 5.879, "c": 9.875, "beta": 124.43}, "sites": [["Na", "2a", 0, 0, 0], ["Ag", "4e", 0.2285, 0.0527, 0.7465], ["Cu", "2d", 0.5, 0, 0.5], ["F", "4e", 0.1755, 0.1799, 0.4532], ["F", "4e", 0.2547, 0.7257, 0.4253], ["F", "4e", 0.3888, 0.0572, 0.2737]]}}, "values": {"formation_energy_eV_per_atom": -1.777, "energy_above_hull_meV_per_atom": 37, "band_gap_eV": 0.53, "gap_is_direct": false, "least_direct_gap_eV": 0.59, "density_g_per_cm3": 5.41, "volume_Å3_per_atom": 12.79, "magnetic_order": "ferromagnetic", "kind_of_order_is_decided_in_this_method": true, "net_moment_μB_per_formula_unit": 2.0, "dimensions_of_bonding": 3, "is_polar": false, "nearest_neighbours_Å": {"Cu–F": 1.9, "Na–F": 2.24, "Ag–F": 2.35}, "neighbours": {"Na": "6 F (2 at 2.24, 2 at 2.25 and 2 at 2.29 Å) [NaF₆ octahedron, angles 85 to 95°]", "Ag": "8 F at 2.35 to 2.89 Å [1 more F at 3.32 Å]", "Cu": "6 F (4 at 1.90 and 2 at 1.92 Å) [CuF₆ octahedron]", "F1": "1 Cu at 1.90 Å, 1 Na at 2.24 Å and 3 Ag (1 at 2.40, 1 at 2.71 and 1 at 2.77 Å)", "F2": "1 Cu at 1.92 Å, 1 Na at 2.29 Å and 3 Ag (1 at 2.35, 1 at 2.66 and 1 at 2.89 Å)", "F3": "1 Cu at 1.90 Å, 1 Na at 2.25 Å and 2 Ag at 2.39 and 2.46 Å"}, "shortest_distances_of_other_pairs_Å": {"Na–Ag": 3.26, "Ag–Cu": 3.28, "Ag–Ag": 3.9, "Na–Cu": 3.98}, "lowest_mixture_of_other_formulas": [{"formula": "Ag2CuF4", "space_group": "P2_1/c", "share_of_atoms": 0.35, "formation_energy_eV_per_atom": -1.491, "structure_is_from": "our own calculations"}, {"formula": "Na2CuF4", "space_group": "P2_1/c", "share_of_atoms": 0.35, "formation_energy_eV_per_atom": -2.542, "structure_is_from": "the Materials Project"}, {"formula": "AgF2", "space_group": "Pbca", "share_of_atoms": 0.3, "formation_energy_eV_per_atom": -1.342, "structure_is_from": "the Materials Project"}], "energy_above_that_mixture_meV_per_atom": 37, "lower_form_from_a_second_start": {"space_group": "P2_1/c", "cell": {"a": 5.472, "b": 5.713, "c": 10.247, "beta": 125.31}, "sites": [["Na", "2a", 0, 0, 0], ["Ag", "4e", 0.2491, 0.0691, 0.7688], ["Cu", "2d", 0.5, 0, 0.5], ["F", "4e", 0.1568, 0.1932, 0.4262], ["F", "4e", 0.2429, 0.7286, 0.4211], ["F", "4e", 0.4102, 0.0891, 0.2515]]}}, "notes_on_the_results": {"notes": ["Through its 6 F, Na shares faces with 2 Ag, edges with 4 Ag, and corners with 2 Ag and 6 Cu. Through its 8 F, Ag shares faces with 1 Na and 1 Cu, edges with 2 Na, 4 Ag and 2 Cu, and corners with 1 Na, 6 Ag and 1 Cu. Through its 6 F, Cu shares faces with 2 Ag, edges with 4 Ag, and corners with 6 Na and 2 Ag.", "Started from a learned potential's guess instead, DFT relaxes the crystal into another form, with space group P2_1/c and 13.07 Å³ per atom, which is 18 meV per atom lower, and which the energy above the hull doesn't count. That form is ferromagnetic, with moments of up to 0.80 μB within atomic spheres.", "Neighbours in that form: Na has 6 F (2 at 2.26, 2 at 2.29 and 2 at 2.32 Å) [NaF₆ octahedron, angles 82 to 98°]. Ag has 7 F (6 at 2.19 to 2.51 and 1 at 2.91 Å) [1 more F at 3.32 Å]. Cu has 6 F (2 at 1.92, 2 at 1.93 and 2 at 2.35 Å) [CuF₆ octahedron, uneven bonds, angles 85 to 95°]. F1 has 1 Cu at 1.92 Å, 1 Na at 2.26 Å and 2 Ag at 2.38 and 2.46 Å. F2 has 1 Cu at 1.93 Å, 1 Na at 2.32 Å and 3 Ag (1 at 2.32, 1 at 2.51 and 1 at 2.91 Å). F3 has 2 Ag at 2.19 Å, 1 Na at 2.29 Å and 1 Cu at 2.35 Å. The shortest Ag–Cu distance is 3.13 Å, Na–Ag 3.34 Å, Ag–Ag 3.81 Å and Na–Cu 3.96 Å.", "The other values and the later notes are of the crystal, and not of that form.", "Occupations of the d shells' natural orbitals, out of 1 for each spin, with U = 3 eV on Cu: Cu, majority 0.99 × 5 and minority 0.99 × 3, 0.47, 0.42.", "The band gap is indirect, from the zone-boundary point k = (0.5, 0, 0) to Γ. Both edges of the gap belong to the minority spin. The least direct gap within one spin lies at the zone-boundary point k = (0.5, 0, 0). Here k is in the reciprocal axes of the conventional cell."]}, "run_times": {"relaxation_and_ground_state": ["The learned potential PET-MAD, first guess at the structure, which DFT may not use (20 atoms): 11 s on 4 vCPUs (AMD EPYC).", "r²SCAN+U single point, 7 runs (20 atoms): from 16 s (24 k-points, spin-polarised, light settings) to 41 s (36 k-points, spin-polarised) on 4 vCPUs (Intel Xeon), summing to 3.2 min.", "r²SCAN+U single point, 35 runs (spin-polarised): from 7 s (20 atoms, 72 k-points, light settings) to 4.3 min (40 atoms, 210 k-points) on 16 vCPUs, summing to 32 min.", "r²SCAN+U search for the lowest filling of the orbitals, 3 runs (20 atoms, 12 k-points, spin-polarised, light settings): 24 s to 3.8 min each on 4 vCPUs (Intel Xeon), summing to 6.4 min.", "r²SCAN+U relaxation, 4 runs (spin-polarised): from 26 s (20 atoms, 36 k-points, 6 steps) to 1.8 min (40 atoms, 36 k-points, 7 steps) on 16 vCPUs (Intel Xeon), summing to 4.3 min.", "r²SCAN+U single point, 9 runs (20 atoms, 96 k-points, spin-polarised, light settings): 43 s to 5.9 min each on 16 vCPUs (Intel Xeon), summing to 18 min.", "r²SCAN+U single point (20 atoms, 72 k-points, light settings): 79 s on 4 vCPUs (Intel Xeon).", "r²SCAN+U single point with band energies, 2 runs (20 atoms, 192 k-points, spin-polarised): 35 s (bands at 163 k-points) and 46 s (bands at 40 k-points) on 16 vCPUs.", "Together these used 16 vCPU-hours."]}}